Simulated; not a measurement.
{"formula": "FeInTeO6", "space_group": "P4_2nm", "property": "electronic permittivity and Born charges", "method": {"name": "HSE06 perturbation theory, with the ions held, on the structure from r²SCAN+U (U = 2.5 eV on Fe), in its magnetic order and averaged over that order's domains", "program": "dft", "known_error": "In our tests of HSE06 on 15 magnetic insulators, beside four in which it gave no value or didn't finish, the electronic permittivity was typically 6% from the measured one, and no crystal's mean error was much over 10%, except in two compounds of Eu, whose values were 20 and 51% too high."}, "notes": ["The indices and the reflectance, at normal incidence, hold well below the gap and above the vibrations, and the polarisability is by Clausius and Mossotti's relation. A single permittivity is a mean over directions, and the single index and the reflectance follow from the mean electronic permittivity. The principal indices are listed lowest first, and the birefringence is their spread.", "Tensors have x along a and y in the plane of a and b, and a Born tensor is that of the atom at its site's listed position, with a row for each direction of the field. An element's sites are numbered in the structure's order.", "The structure's stability wasn't tested in HSE06.", "The values leave out spin–orbit coupling.", "The remaining notes are on the crystal's structure and ground state.", "In our tests on oxides, the gap in r²SCAN with a U missed measured ones by 0.5 eV on average, and was about as often too wide as too narrow.", "r²SCAN+U can choose the wrong magnetic order, or give one to a crystal that really has none."], "values": {"electronic_permittivity": 4.39, "refractive_index": 2.1, "principal_refractive_indices": [2.061, 2.061, 2.166], "birefringence": 0.105, "reflectance_below_the_gap": 0.125, "electronic_polarisability_Å3_per_formula_unit": 13.2, "electronic_permittivity_tensor": [[4.25, 0, 0], [0, 4.25, 0], [0, 0, 4.69]], "born_charges_e": [{"site": "Fe", "mean": 4.05, "tensor": [[3.88, -0.5, 0], [-0.5, 3.88, 0], [0, 0, 4.4]]}, {"site": "In", "mean": 3.58, "tensor": [[3.47, -0.34, 0], [-0.34, 3.47, 0], [0, 0, 3.81]]}, {"site": "Te", "mean": 5.6, "tensor": [[5.52, -0.74, 0], [-0.74, 5.52, 0], [0, 0, 5.78]]}, {"site": "O1", "mean": -2.16, "tensor": [[-1.9, -0.57, -0.03], [-0.57, -1.9, -0.03], [0.03, 0.03, -2.69]]}, {"site": "O2", "mean": -2.21, "tensor": [[-2.22, -0.89, 0.29], [-0.89, -2.22, 0.29], [0.2, 0.2, -2.19]]}, {"site": "O3", "mean": -2.24, "tensor": [[-2.31, -1.02, -0.23], [-1.02, -2.31, -0.23], [-0.24, -0.24, -2.11]]}]}, "structure": {"cell": {"a": 4.716, "c": 9.378}, "sites": [["Fe", "2a", 0, 0, 0], ["In", "2a", 0, 0, 0.3302], ["Te", "2a", 0, 0, 0.6645], ["O", "4c", 0.182, 0.182, 0.8249], ["O", "4c", 0.1966, 0.1966, 0.5135], ["O", "4c", 0.2101, 0.2101, 0.1571]], "relaxed_in": "r²SCAN+U (U = 2.5 eV on Fe)", "starting_structure": "a calculated one from the Alexandria database"}, "ground_state": {"method": "r²SCAN+U", "program": "dft", "energy_above_hull_meV_per_atom": 25, "magnetic_order": "antiferromagnetic"}, "run_times": {"this_property": ["HSE06 single point (36 atoms, 12 k-points, spin-polarised): 96 s on 16 vCPUs (Intel Xeon).", "HSE06 DFPT permittivity and Born charges with their ground state (36 atoms, 12 k-points, further k-points of its own for the field's response, spin-polarised): 12 min on 32 vCPUs (Intel Xeon).", "Together these used 6.7 vCPU-hours."]}}